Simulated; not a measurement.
{"material": "amorphous SiO₂/largely crystalline HfO₂ with an oxide layer of 50% Po and 50% Th", "family": "dipole layers between amorphous silica and largely crystalline hafnia", "design": {"dopant": "Th", "codopant": "Po", "share": 50}, "added_cations_1e14_per_cm2": {"Po": 3.63, "Th": 3.63}, "method": "Learned potentials made this structure. NEP89 quenched the two films, and PET-MAD relaxed them, and then, with every mass set to 25 u, melted the middle of the stack at 5000 K, held it at 3200 K for 4.5 ps, cooled it to 1400 K in 9 ps and then to 100 K, and relaxed it. r²SCAN at 500 eV (PAW, Γ point, dipole correction) then relaxed it for up to 12 steps, towards 0.12 eV/Å. Atoms tagged 0 stayed where the potentials put them, and those tagged 2 moved as one body. The undoped stacks' and crystalline oxides' values were calculated beforehand in the DFT code, with the same PAW files. A threshold shift is the vacuum step of a blank, which is the same stack with a layer of HfO₂, less this stack's.", "check_against_measurements": "This method missed its check: for six elements, differences between mean shifts were 0.32 V off, where 0.25 was allowed and predicting no change gives 0.44. That supports a large change's direction, and not its size. The other quantities are unchecked. No measured shift was compared for Po. No measured shift was compared for Th.", "limits": "There is no silicon channel, gate metal or fixed charge, and the layer was put at the interface by hand. The potentials have no explicit long-range electrostatics. PET-MAD's energies favour large dipoles more than r²SCAN's do, so it probably exaggerates differences between layers. The slab's free faces can set its gap. The melt's height is fixed by an assumed volume for each oxide, which the added thickness mostly repeats.", "note": "This is one small glass. Its step scatters from glass to glass by 0.6 to 1.2 V, depending on the layer, so only the mean of many is a prediction. A state's shares are as the DFT code divides it among the atoms, and another division would give other shares.", "zero_of_the_shifts": "The blank only adds HfO₂ to HfO₂, which should shift nothing, yet its vacuum step lies 0.26 ± 0.05 V from that of the stack with no layer, for an unknown cause. So the zero of these shifts is unsure by about that much, and those from the blank were mostly more negative than the measured ones.", "threshold_shift_of_all_cells_V": {"mean": -0.834, "standard_error": 0.07, "cells": 127, "mean_from_the_stack_with_no_layer": -0.569}, "r2SCAN": {"vacuum_step_hafnia_less_silica_eV": 0.374, "slab_gap_eV": 2.481, "highest_filled_state_shares": {"O": 0.96, "Si": 0.0, "Hf": 0.04, "Th": 0.0, "Po": 0.0}, "lowest_empty_state_shares": {"O": 0.48, "Si": 0.04, "Hf": 0.01, "Th": 0.01, "Po": 0.45}, "threshold_shift_V": -1.899, "largest_force_left_eV_per_angstrom": 0.098, "dopants": {"Po": {"effective_coordination_number": 3.75, "oxygen_bond_angstrom": 2.092, "share_of_its_oxygens_on_Si": 0.47, "share_of_its_oxygens_on_Hf": 0.47}, "Th": {"effective_coordination_number": 6.01, "oxygen_bond_angstrom": 2.365, "share_of_its_oxygens_on_Si": 0.29, "share_of_its_oxygens_on_Hf": 0.71}}, "Si_O_Si_bridges": 40, "oxygens_on_one_Si": 16, "O_O_bonds": 0}, "structure_from_the_learned_potentials": {"cell_angstrom": [10.5, 10.5, 30.0], "elements": "O Si Si O O O Si O O O O Si O Si Si O Si Si O O O Si Si O O O O O O O O O Si O O O Si Si O O O Si O O O O Si O Si O Si O O O O Si O O Si Si O O Si Si O O Si O Si O O O Hf O O Hf O O Hf O O O Hf Hf Hf O O Hf O O Hf O O Hf O O O Hf O O O O O O Hf Hf O O O O O O O O O O O Hf Hf O O O O O O Hf Hf O O Hf O O Hf Hf Hf O O O O Hf O Hf Hf Hf Th O O Po O O Th Po Th O O Po O O O O Po O O O O O O Th", "tags": "110111100111101011111011101101111001010000000011000001100111110010010000122122112221122122111222111111122111211212221221112122122211222221111221111111111111111111111111", "positions_angstrom": [[1.417, 2.486, 9.745], [2.034, 8.301, 9.486], [0.545, 3.571, 8.943], [0.204, 1.703, 12.099], [10.146, 4.303, 10.133], [1.832, 2.244, 18.978], [4.852, 1.873, 14.498], [4.433, 6.752, 5.356], [5.133, 9.379, 5.852], [10.278, 8.088, 15.21], [4.861, 5.473, 9.608], [8.727, 5.009, 10.466], [9.348, 2.798, 14.537], [8.955, 9.348, 6.993], [9.577, 7.117, 14.153], [5.259, 4.156, 5.412], [3.848, 8.444, 13.571], [1.056, 8.216, 12.312], [4.215, 9.525, 12.411], [5.109, 0.554, 10.544], [8.53, 5.351, 12.029], [8.358, 6.497, 8.246], [3.761, 10.37, 11.109], [9.474, 3.92, 17.068], [4.181, 3.119, 17.484], [4.256, 7.725, 7.794], [8.825, 6.503, 9.78], [2.459, 7.756, 13.007], [6.817, 6.023, 8.17], [5.916, 1.117, 13.561], [5.101, 7.364, 13.627], [5.075, 3.46, 14.718], [6.21, 0.29, 9.428], [9.848, 2.943, 7.969], [9.446, 10.3, 8.207], [1.886, 3.563, 12.169], [4.066, 5.213, 5.79], [1.628, 2.216, 11.363], [5.896, 3.523, 7.822], [5.955, 1.586, 5.897], [10.474, 4.151, 5.68], [6.244, 3.152, 6.277], [1.408, 8.662, 8.03], [2.59, 8.597, 5.789], [10.284, 9.016, 6.067], [8.441, 7.936, 7.567], [9.296, 2.534, 16.147], [9.456, 10.344, 10.857], [6.064, 0.06, 6.511], [7.864, 3.404, 6.09], [1.165, 8.214, 6.497], [2.559, 4.74, 5.343], [1.379, 4.453, 7.846], [7.531, 1.294, 9.452], [2.706, 1.026, 11.458], [1.242, 4.994, 6.294], [0.971, 6.608, 6.326], [2.594, 6.758, 9.437], [9.986, 0.236, 12.344], [8.55, 10.487, 9.559], [7.214, 9.472, 9.65], [7.332, 4.302, 9.94], [9.262, 3.897, 6.754], [3.867, 6.323, 8.583], [3.154, 9.379, 9.962], [5.434, 0.229, 8.01], [4.122, 8.143, 6.195], [0.981, 8.204, 10.696], [6.134, 4.733, 8.884], [9.126, 5.378, 7.396], [7.634, 10.082, 6.354], [3.843, 5.244, 7.389], [0.136, 3.635, 18.875], [5.522, 7.666, 22.841], [5.52, 10.389, 22.647], [3.419, 4.115, 19.049], [9.021, 7.666, 22.839], [7.273, 5.18, 24.602], [7.935, 5.442, 17.432], [4.25, 0.322, 18.316], [9.024, 10.389, 22.648], [0.271, 2.739, 24.652], [9.021, 3.887, 24.229], [8.958, 6.999, 20.149], [1.936, 0.414, 20.066], [3.77, 5.18, 24.602], [9.019, 2.415, 22.839], [5.31, 6.669, 19.983], [3.77, 7.988, 24.654], [7.271, 2.738, 24.657], [6.011, 2.01, 17.659], [5.283, 1.152, 15.956], [5.532, 2.227, 19.622], [9.023, 9.136, 24.231], [0.272, 7.988, 24.654], [0.272, 10.431, 24.604], [8.005, 7.571, 13.83], [2.034, 6.972, 19.789], [9.163, 2.43, 19.635], [0.344, 1.036, 21.103], [5.571, 8.759, 19.618], [1.421, 3.898, 14.879], [9.064, 5.048, 19.403], [0.27, 5.181, 24.602], [2.022, 3.886, 24.229], [5.278, 5.379, 14.758], [6.572, 6.714, 18.34], [1.748, 4.24, 17.382], [7.271, 10.429, 24.604], [3.691, 0.901, 20.95], [7.191, 6.343, 20.956], [9.023, 5.14, 22.645], [7.255, 1.184, 21.06], [2.022, 10.389, 22.647], [5.522, 5.14, 22.646], [5.522, 2.415, 22.842], [6.966, 3.818, 18.162], [5.522, 3.887, 24.229], [7.271, 6.551, 23.128], [0.275, 6.988, 20.865], [2.216, 8.993, 19.541], [3.657, 6.093, 18.671], [2.022, 2.414, 22.839], [6.936, 0.338, 18.613], [3.772, 2.739, 24.655], [3.771, 1.3, 23.13], [7.222, 8.787, 18.154], [7.272, 7.988, 24.656], [2.021, 5.14, 22.646], [2.022, 9.136, 24.23], [3.265, 1.631, 14.428], [3.638, 6.928, 21.035], [0.27, 6.55, 23.128], [5.522, 9.136, 24.231], [0.27, 1.3, 23.129], [2.021, 7.666, 22.838], [3.771, 10.43, 24.605], [8.954, 7.321, 18.062], [1.314, 7.142, 17.796], [5.488, 0.252, 20.259], [1.556, 4.797, 19.801], [7.27, 1.3, 23.13], [3.771, 6.551, 23.128], [9.084, 0.438, 20.34], [7.168, 3.642, 20.443], [0.678, 9.717, 12.77], [2.131, 10.254, 16.798], [0.043, 4.008, 13.384], [3.596, 5.973, 15.688], [8.439, 9.598, 16.697], [2.368, 2.023, 16.4], [3.889, 9.096, 17.172], [0.124, 9.159, 17.168], [7.812, 1.857, 16.34], [6.894, 5.604, 15.802], [6.89, 6.782, 12.241], [10.432, 7.153, 12.764], [6.075, 5.142, 12.915], [9.736, 5.602, 14.717], [3.661, 9.097, 15.02], [1.617, 5.804, 16.046], [5.923, 9.037, 16.577], [8.827, 0.17, 13.435], [0.057, 1.614, 16.596], [10.472, 10.41, 18.964], [5.121, 4.623, 20.079], [8.378, 8.972, 19.99], [7.224, 10.448, 14.943]]}, "structure_after_r2SCAN": {"cell_angstrom": [10.5, 10.5, 30.0], "elements": "O Si Si O O O Si O O O O Si O Si Si O Si Si O O O Si Si O O O O O O O O O Si O O O Si Si O O O Si O O O O Si O Si O Si O O O O Si O O Si Si O O Si Si O O Si O Si O O O Hf O O Hf O O Hf O O O Hf Hf Hf O O Hf O O Hf O O Hf O O O Hf O O O O O O Hf Hf O O O O O O O O O O O Hf Hf O O O O O O Hf Hf O O Hf O O Hf Hf Hf O O O O Hf O Hf Hf Hf Th O O Po O O Th Po Th O O Po O O O O Po O O O O O O Th", "tags": "110111100111101011111011101101111001010000000011000001100111110010010000122122112221122122111222111111122111211212221221112122122211222221111221111111111111111111111111", "positions_angstrom": [[1.39, 2.49, 9.772], [2.015, 8.307, 9.493], [0.545, 3.571, 8.943], [0.191, 1.722, 12.168], [10.124, 4.306, 10.118], [1.537, 2.205, 19.078], [4.636, 1.834, 14.496], [4.433, 6.752, 5.356], [5.133, 9.379, 5.852], [10.174, 8.053, 15.242], [4.865, 5.481, 9.605], [8.712, 5.013, 10.471], [9.16, 2.807, 14.58], [8.955, 9.348, 6.993], [9.488, 7.124, 14.142], [5.259, 4.156, 5.412], [3.72, 8.396, 13.574], [0.962, 8.229, 12.285], [4.111, 9.478, 12.413], [5.103, 0.502, 10.564], [8.473, 5.318, 12.031], [8.358, 6.497, 8.246], [3.722, 10.373, 11.129], [9.228, 4.005, 17.092], [3.93, 3.11, 17.524], [4.256, 7.725, 7.794], [8.807, 6.504, 9.783], [2.334, 7.712, 12.988], [6.817, 6.023, 8.17], [5.727, 1.1, 13.565], [4.951, 7.289, 13.605], [4.793, 3.437, 14.692], [6.198, 0.275, 9.437], [9.848, 2.943, 7.969], [9.446, 10.3, 8.207], [1.828, 3.618, 12.178], [4.066, 5.213, 5.79], [1.613, 2.254, 11.407], [5.896, 3.523, 7.822], [5.955, 1.586, 5.897], [10.474, 4.151, 5.68], [6.244, 3.152, 6.277], [1.408, 8.662, 8.03], [2.59, 8.597, 5.789], [10.284, 9.016, 6.067], [8.441, 7.936, 7.567], [9.081, 2.601, 16.199], [9.452, 10.43, 10.844], [6.064, 0.06, 6.511], [7.864, 3.404, 6.09], [1.165, 8.214, 6.497], [2.559, 4.74, 5.343], [1.379, 4.453, 7.846], [7.502, 1.301, 9.43], [2.709, 1.072, 11.459], [1.242, 4.994, 6.294], [0.971, 6.608, 6.326], [2.601, 6.771, 9.442], [9.94, 0.261, 12.367], [8.541, 10.511, 9.552], [7.221, 9.475, 9.654], [7.322, 4.3, 9.936], [9.262, 3.897, 6.754], [3.867, 6.323, 8.583], [3.111, 9.404, 9.961], [5.434, 0.229, 8.01], [4.122, 8.143, 6.195], [0.926, 8.202, 10.665], [6.134, 4.733, 8.884], [9.126, 5.378, 7.396], [7.634, 10.082, 6.354], [3.843, 5.244, 7.389], [-0.138, 3.582, 18.924], [5.139, 7.617, 22.887], [5.138, 10.34, 22.694], [3.144, 4.085, 19.097], [8.639, 7.616, 22.886], [6.891, 5.13, 24.648], [7.644, 5.442, 17.552], [4.078, 0.366, 18.248], [8.641, 10.34, 22.694], [-0.112, 2.689, 24.698], [8.639, 3.837, 24.275], [8.622, 6.994, 20.255], [1.532, 0.372, 20.2], [3.388, 5.131, 24.649], [8.637, 2.366, 22.886], [4.985, 6.691, 20.006], [3.388, 7.939, 24.7], [6.888, 2.689, 24.704], [5.769, 1.996, 17.727], [5.127, 1.174, 15.956], [5.215, 2.221, 19.664], [8.64, 9.086, 24.277], [-0.111, 7.938, 24.7], [-0.11, 10.381, 24.651], [7.89, 7.516, 13.863], [1.712, 6.938, 19.852], [8.829, 2.454, 19.683], [-0.071, 1.029, 21.151], [5.232, 8.784, 19.577], [1.277, 3.818, 14.925], [8.745, 5.057, 19.468], [-0.112, 5.131, 24.649], [1.64, 3.836, 24.275], [5.082, 5.34, 14.787], [6.283, 6.751, 18.373], [1.542, 4.195, 17.441], [6.889, 10.379, 24.651], [3.342, 0.839, 20.97], [6.832, 6.327, 21.001], [8.641, 5.09, 22.691], [6.895, 1.177, 21.112], [1.64, 10.339, 22.694], [5.14, 5.091, 22.692], [5.14, 2.366, 22.888], [6.686, 3.807, 18.229], [5.14, 3.837, 24.275], [6.888, 6.502, 23.175], [-0.052, 6.966, 20.913], [1.829, 8.97, 19.546], [3.351, 6.083, 18.706], [1.64, 2.365, 22.886], [6.759, 0.352, 18.688], [3.389, 2.69, 24.701], [3.389, 1.25, 23.177], [6.998, 8.805, 18.185], [6.89, 7.938, 24.702], [1.638, 5.09, 22.692], [1.639, 9.086, 24.276], [3.06, 1.526, 14.459], [3.303, 6.918, 21.066], [-0.112, 6.501, 23.174], [5.14, 9.087, 24.277], [-0.112, 1.25, 23.176], [1.638, 7.617, 22.884], [3.389, 10.38, 24.652], [8.694, 7.346, 18.147], [1.063, 7.076, 17.788], [5.149, 0.254, 20.309], [1.245, 4.784, 19.831], [6.888, 1.251, 23.177], [3.388, 6.502, 23.174], [8.69, 0.429, 20.344], [6.869, 3.656, 20.547], [0.655, 9.747, 12.736], [1.913, 10.219, 16.784], [-0.062, 3.934, 13.442], [3.411, 5.962, 15.731], [8.254, 9.589, 16.711], [2.16, 1.994, 16.444], [3.714, 9.136, 17.165], [-0.08, 9.093, 17.272], [7.62, 1.89, 16.396], [6.678, 5.536, 15.854], [6.805, 6.674, 12.324], [10.258, 7.255, 12.711], [6.022, 5.047, 12.993], [9.711, 5.593, 14.623], [3.516, 9.034, 15.018], [1.45, 5.757, 16.135], [5.73, 9.094, 16.581], [8.764, 0.157, 13.432], [-0.155, 1.736, 16.728], [10.135, 10.395, 19.007], [4.838, 4.638, 20.099], [8.029, 8.948, 20.069], [7.082, 10.502, 14.993]]}, "run_times": ["melt and quench of 2 cells with the learned potential PET-MAD, 64 runs (168 atoms): 4,283 to 6,099 s each on 4 vCPUs (AMD EPYC).", "r²SCAN relaxation, 128 runs (168 atoms): 510 to 3,477 s each on 16 vCPUs (AMD EPYC, Intel Xeon).", "HSE06 single point, 4 runs (168 atoms): 760 to 1,526 s each on 16 vCPUs (AMD EPYC, Intel Xeon)."]}